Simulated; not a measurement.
{"formula": "Cs6K7", "space_group": "P6_3/mmc", "property": "orbital make-up of the electronic states", "method": {"name": "r²SCAN, with Löwdin's projections of the states", "program": "our DFT code", "known_error": "In our tests on 61 crystals, our DFT code and VASP agreed within 0.05 eV on a centre and 1 point on a share nine times in ten, but another choice of orbitals often changes a share by 10 to 60% of itself, and typically moves a centre by 0.1 eV, or by 0.3 for an early metal's d and 0.7 for a metal's p."}, "notes": ["Our DFT code projects the states on free atoms' orbitals, made orthogonal by Löwdin's method, and our own script averages over energy, so counts and shares are approximate.", "A shell's centre is the mean energy of the middle 80% of its filled states, over all its element's atoms, and its marks are the means around their 10% and 90% points. Its count includes its share of the bonds, so a formally empty shell has one too.", "Energies are from the Fermi level, and states are counted down to −17 eV. A shell may have gaps between its marks, so its centre is a mean and needn't be a level. Weight in a distant band can pull a mark far out, and the centre too.", "Densities of states are of both spins, and are converged to about 5%, except beside narrow peaks and in dips. Those at the Fermi level are averaged over about 0.1 eV, so beside a steep edge they take in its tail.", "These states are calculated without spin–orbit coupling, which would split Cs 5p."], "values": {"filled_shells": {"Cs 5p": {"electrons_per_atom": 6.0, "centre_eV": -11.17, "lower_mark_eV": -11.2, "upper_mark_eV": -11.1}, "K 3p": {"electrons_per_atom": 6.0, "centre_eV": -16.38, "lower_mark_eV": -16.4, "upper_mark_eV": -16.3}}, "states_at_the_fermi_level_per_eV_per_atom": 0.91, "mean_states_per_eV_per_atom_in_ranges_from_the_fermi_level": {"−1.5 to 0 eV": 0.6, "−0.3 to 0 eV": 0.83, "0 to 0.3 eV": 1.01, "0 to 1.5 eV": 1.43}}, "structure": {"cell": {"a": 9.313, "c": 33.826}, "sites": [["Cs", "2b", 0, 0, 0.25], ["Cs", "2c", "1/3", "2/3", 0.25], ["Cs", "4f", "1/3", "2/3", 0.5228], ["Cs", "4f", "1/3", "2/3", 0.6768], ["K", "2a", 0, 0, 0], ["K", "12k", 0.1675, 0.335, 0.1127]], "relaxed_in": "r²SCAN", "starting_structure": "a calculated one from the Materials Project"}, "ground_state": {"method": "r²SCAN", "program": "our DFT code", "energy_above_hull_meV_per_atom": 2, "magnetic_order": "none"}, "notes_on_the_results": {"notes": ["Within 1.5 eV of the Fermi level the density of states, per eV and atom and averaged over about 0.1 eV, is highest (1.87) at +1.45 eV. Within 1.5 eV of the Fermi level it is lowest (0.35) at the lower end of that range."]}, "run_times": {"this_property": ["Our DFT code, r²SCAN single point with density of states (26 atoms, 75 k-points, 192-point k-mesh for the density of states): 2.9 min on 16 vCPUs (AMD EPYC)."]}}